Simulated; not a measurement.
{"formula": "WMo3Se8", "space_group": "P-6m2", "property": "Bader charges", "method": {"name": "r²SCAN+rVV10, with Bader's analysis of the density", "program": "our DFT code", "known_error": "In our tests on over 100 crystals, our DFT code's and VASP's mean charges of an element differed by 0.01 e in the median, and by about 0.3 e at most, in perchlorates, where our DFT code's match a calculation with all the electrons."}, "notes": ["Sites are numbered by element in the order of the structure's list, and are given only where an element's atoms differ by 0.05 e or more.", "A Bader charge is not an oxidation state: in a salt it's usually smaller, and in an alloy it also counts how the atoms share the space.", "Our own script averages the atoms' charges, and gives any maximum of the density on a bond between two like atoms of a non-metal or metalloid to those atoms.", "The values leave out spin–orbit coupling."], "caution": "The crystal's structure or ground state is in some doubt; see the notes after the results.", "values": {"mean_charges_e": {"W": 1.17, "Mo": 1.06, "Se": -0.54}, "charges_of_unlike_sites_e": {"Se1": -0.53, "Se2": -0.53, "Se3": -0.58, "Se4": -0.53}, "mean_basin_volumes_Å3": {"W": 14.2, "Mo": 13.8, "Se": 24.0}}, "structure": {"cell": {"a": 3.304, "c": 26.212}, "sites": [["W", "1a", 0, 0, 0], ["Mo", "1b", 0, 0, 0.5], ["Mo", "2h", "1/3", "2/3", 0.2502], ["Se", "2g", 0, 0, 0.187], ["Se", "2g", 0, 0, 0.3135], ["Se", "2h", "1/3", "2/3", 0.0635], ["Se", "2h", "1/3", "2/3", 0.4368]], "relaxed_in": "r²SCAN+rVV10", "starting_structure": "a calculated one from the Alexandria database"}, "ground_state": {"method": "r²SCAN+rVV10", "program": "our DFT code", "energy_above_hull_meV_per_atom": 0, "magnetic_order": "none"}, "notes_on_the_results": {"notes": ["The remaining notes are on the crystal's structure and ground state.", "The crystal's relaxation began in space group P3m1 with 12 atoms in the primitive cell, and ended within 0.03 Å of the higher symmetry of space group P-6m2.", "At its size, the gap in r²SCAN+rVV10 is typically 20 to 40% too narrow, by our tests, and can be under half the real one."]}, "run_times": {"this_property": ["Our DFT code, r²SCAN+rVV10 single point with Bader charges (12 atoms, 242 k-points): 38 s on 4 vCPUs (AMD EPYC)."]}}